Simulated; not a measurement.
{"series": "AlN with n Sc on cation sites, in a cell of 48 formula units, with the dopants in quasi-random arrangement 2, stress-free", "what_changes": "the number n", "about": "These values are gathered from the members' own records, and the series may have further members that aren't given here. A pair of members is compared in the methods that have both. The methods disagree on it if two put it in opposite orders, each by more than any stated margin, and it's otherwise too close to tell if one is within that margin. Signs are counted likewise. A percentage is null where the mean size is within the margin. Agreement between methods doesn't show that they're right.", "quantities": [{"quantity": "the rock salt phase's energy over the wurtzite phase's, in meV per formula unit", "methods_and_checks": ["DFT, from structures that the learned potential PET-MAD proposed. Each semilocal functional has its own relaxations, and any other method is a single point on those of r²SCAN+rVV10. Rock salt's cations are always quasi-random. The nearest checks against measurements follow, for r²SCAN+rVV10. The dopant's share past which rock salt is lower than wurtzite, against where it first appears in films: 33% off on 4 values (mark 25%). This missed our marks. It's 49% against 35 to 40% in AlScN, 37% against 58% in ZnMgO, and 19% against 30% in AlCrN."], "members": [{"member": "n = 0 (Al48N48)", "r²SCAN+rVV10": 300.9, "r²SCAN": 342.2, "PBEsol": 208.7, "LDA": 194.0, "HSE06": 290.4, "RPA@r²SCAN": 313.4}, {"member": "n = 8 (Al40Sc8N48)", "r²SCAN+rVV10": 215.3, "r²SCAN": 259.0, "PBEsol": 126.7, "LDA": 108.3, "HSE06": 212.8}, {"member": "n = 12 (Al36Sc12N48)", "r²SCAN+rVV10": 167.7, "r²SCAN": 212.3, "PBEsol": 83.7, "LDA": 63.2, "HSE06": 169.8}, {"member": "n = 16 (Al32Sc16N48)", "r²SCAN+rVV10": 114.8, "r²SCAN": 160.0, "PBEsol": 38.3, "LDA": 15.9, "HSE06": 121.5}, {"member": "n = 20 (Al28Sc20N48)", "r²SCAN+rVV10": 40.0, "r²SCAN": 86.3, "PBEsol": -25.9, "LDA": -50.8, "HSE06": 52.5}, {"member": "n = 24 (Al24Sc24N48)", "note": "The wurtzite phase isn't kept in PBEsol and LDA.", "r²SCAN+rVV10": -5.0, "r²SCAN": 39.8, "HSE06": 11.1}], "agreement": {"margin": 2.0, "all methods": {"on_each_member's_sign": {"agree": 4, "disagree": 2}, "on_each_pair's_order": {"agree": 15, "disagree": 0}}, "r²SCAN against r²SCAN+rVV10": {"on_each_member's_sign": {"agree": 5, "disagree": 1}, "on_each_pair's_order": {"agree": 15, "disagree": 0}, "mean_difference": 44.3, "mean_absolute_difference_as_percent_of_the_mean_size": 31.5, "mean_absolute_difference_in_changes_between_members_as_percent_of_their_mean_size": 1.4}, "HSE06 against r²SCAN+rVV10": {"on_each_member's_sign": {"agree": 5, "disagree": 1}, "on_each_pair's_order": {"agree": 15, "disagree": 0}, "mean_difference": 4.07, "mean_absolute_difference_as_percent_of_the_mean_size": 6.0, "mean_absolute_difference_in_changes_between_members_as_percent_of_their_mean_size": 8.7}, "PBEsol against r²SCAN+rVV10": {"on_each_member's_sign": {"agree": 4, "disagree": 1}, "on_each_pair's_order": {"agree": 10, "disagree": 0}, "mean_difference": -81.4, "mean_absolute_difference_as_percent_of_the_mean_size": 48.6, "mean_absolute_difference_in_changes_between_members_as_percent_of_their_mean_size": 10.4}, "LDA against r²SCAN+rVV10": {"on_each_member's_sign": {"agree": 4, "disagree": 1}, "on_each_pair's_order": {"agree": 10, "disagree": 0}, "mean_difference": -102.0, "mean_absolute_difference_as_percent_of_the_mean_size": 60.6, "mean_absolute_difference_in_changes_between_members_as_percent_of_their_mean_size": 6.5}}}, {"quantity": "the wurtzite phase's gap, in eV", "methods_and_checks": ["DFT, from structures that the learned potential PET-MAD proposed. Each semilocal functional has its own relaxations, and any other method is a single point on those of r²SCAN+rVV10. The gap counts a defect's level. The nearest checks against measurements follow. The HSE06 gap, against AlScN, AlBN, AlYN and ZnMgO films: 12% off on 13 values (mark 10%); the changes are 39% off; 7 of 8 go the right way. This missed our marks."], "members": [{"member": "n = 0 (Al48N48)", "r²SCAN+rVV10": 4.89, "r²SCAN": 4.9, "PBEsol": 4.11, "LDA": 4.42, "HSE06": 5.63, "G₀W₀@r²SCAN": 6.42}, {"member": "n = 8 (Al40Sc8N48)", "r²SCAN+rVV10": 4.26, "r²SCAN": 4.28, "PBEsol": 3.77, "LDA": 3.78, "HSE06": 5.15}, {"member": "n = 12 (Al36Sc12N48)", "r²SCAN+rVV10": 4.09, "r²SCAN": 4.12, "PBEsol": 3.58, "LDA": 3.56, "HSE06": 4.95}, {"member": "n = 16 (Al32Sc16N48)", "r²SCAN+rVV10": 3.84, "r²SCAN": 3.88, "PBEsol": 3.35, "LDA": 3.3, "HSE06": 4.71}, {"member": "n = 20 (Al28Sc20N48)", "r²SCAN+rVV10": 3.62, "r²SCAN": 3.7, "PBEsol": 3.02, "LDA": 2.84, "HSE06": 4.47}, {"member": "n = 24 (Al24Sc24N48)", "note": "The wurtzite phase isn't kept in PBEsol and LDA.", "r²SCAN+rVV10": 2.64, "r²SCAN": 2.91, "HSE06": 3.45}], "agreement": {"margin": 0.03, "all methods": {"on_each_member's_sign": {"agree": 6, "disagree": 0}, "on_each_pair's_order": {"agree": 15, "disagree": 0}}, "r²SCAN against r²SCAN+rVV10": {"on_each_member's_sign": {"agree": 6, "disagree": 0}, "on_each_pair's_order": {"agree": 15, "disagree": 0}, "mean_difference": 0.075, "mean_absolute_difference_as_percent_of_the_mean_size": 1.9, "mean_absolute_difference_in_changes_between_members_as_percent_of_their_mean_size": 11.1}, "HSE06 against r²SCAN+rVV10": {"on_each_member's_sign": {"agree": 6, "disagree": 0}, "on_each_pair's_order": {"agree": 15, "disagree": 0}, "mean_difference": 0.837, "mean_absolute_difference_as_percent_of_the_mean_size": 21.5, "mean_absolute_difference_in_changes_between_members_as_percent_of_their_mean_size": 7.0}, "PBEsol against r²SCAN+rVV10": {"on_each_member's_sign": {"agree": 5, "disagree": 0}, "on_each_pair's_order": {"agree": 10, "disagree": 0}, "mean_difference": -0.574, "mean_absolute_difference_as_percent_of_the_mean_size": 13.9, "mean_absolute_difference_in_changes_between_members_as_percent_of_their_mean_size": 23.3}, "LDA against r²SCAN+rVV10": {"on_each_member's_sign": {"agree": 5, "disagree": 0}, "on_each_pair's_order": {"agree": 10, "disagree": 0}, "mean_difference": -0.56, "mean_absolute_difference_as_percent_of_the_mean_size": 13.5, "mean_absolute_difference_in_changes_between_members_as_percent_of_their_mean_size": 23.0}}}, {"quantity": "the barrier to uniform reversal by the layered hexagonal structure, in meV per formula unit", "methods_and_checks": ["DFT, from structures that the learned potential PET-MAD proposed. Each semilocal functional has its own relaxations, and any other method is a single point on those of r²SCAN+rVV10. A barrier is its top over the starting state, so it leaves out the larger climb from any lower structure on the way. Barriers have no measured values. The nearest checks against measurements follow, for r²SCAN+rVV10. The steepest slope of a uniform reversal's energy against its polarisation, in stress-free cells, against alloy films' coercive fields: 4.0 times as large on 9 values (mark 50%). This missed our marks. In clamped AlScN it's 6 times. Films switch by nuclei and moving walls. That slope's relative changes, against those of coercive fields: the changes are 39% off; 12 of 14 go the right way. This met our marks."], "members": [{"member": "n = 0 (Al48N48)", "r²SCAN+rVV10": 226.2, "r²SCAN": 234.8, "PBEsol": 194.5, "LDA": 194.1, "HSE06": 223.6, "RPA@r²SCAN": 243.0}, {"member": "n = 8 (Al40Sc8N48)", "r²SCAN+rVV10": 148.2, "r²SCAN": 157.4, "PBEsol": 115.4, "LDA": 111.3, "HSE06": 145.6}, {"member": "n = 12 (Al36Sc12N48)", "r²SCAN+rVV10": 111.7, "r²SCAN": 121.0, "PBEsol": 80.5, "LDA": 75.0, "HSE06": 109.8}, {"member": "n = 16 (Al32Sc16N48)", "r²SCAN+rVV10": 81.5, "r²SCAN": 90.6, "PBEsol": 53.1, "LDA": 46.7, "HSE06": 80.1}, {"member": "n = 20 (Al28Sc20N48)", "r²SCAN+rVV10": 47.6, "r²SCAN": 56.4, "PBEsol": 23.5, "LDA": 16.8, "HSE06": 46.7}, {"member": "n = 24 (Al24Sc24N48)", "note": "The wurtzite phase isn't kept in PBEsol and LDA.", "r²SCAN+rVV10": 17.8, "r²SCAN": 25.1, "HSE06": 16.8}], "agreement": {"margin": 2.0, "all methods": {"on_each_member's_sign": {"agree": 6, "disagree": 0}, "on_each_pair's_order": {"agree": 15, "disagree": 0}}, "r²SCAN against r²SCAN+rVV10": {"on_each_member's_sign": {"agree": 6, "disagree": 0}, "on_each_pair's_order": {"agree": 15, "disagree": 0}, "mean_difference": 8.72, "mean_absolute_difference_as_percent_of_the_mean_size": 8.3, "mean_absolute_difference_in_changes_between_members_as_percent_of_their_mean_size": 0.9}, "HSE06 against r²SCAN+rVV10": {"on_each_member's_sign": {"agree": 6, "disagree": 0}, "on_each_pair's_order": {"agree": 15, "disagree": 0}, "mean_difference": -1.73, "mean_absolute_difference_as_percent_of_the_mean_size": 1.6, "mean_absolute_difference_in_changes_between_members_as_percent_of_their_mean_size": 1.0}, "PBEsol against r²SCAN+rVV10": {"on_each_member's_sign": {"agree": 5, "disagree": 0}, "on_each_pair's_order": {"agree": 10, "disagree": 0}, "mean_difference": -29.6, "mean_absolute_difference_as_percent_of_the_mean_size": 24.1, "mean_absolute_difference_in_changes_between_members_as_percent_of_their_mean_size": 4.9}, "LDA against r²SCAN+rVV10": {"on_each_member's_sign": {"agree": 5, "disagree": 0}, "on_each_pair's_order": {"agree": 10, "disagree": 0}, "mean_difference": -34.3, "mean_absolute_difference_as_percent_of_the_mean_size": 27.8, "mean_absolute_difference_in_changes_between_members_as_percent_of_their_mean_size": 4.0}}}, {"quantity": "the barrier on the lowest free path found, in meV per formula unit", "methods_and_checks": ["DFT, from structures that the learned potential PET-MAD proposed. Each semilocal functional has its own relaxations, and any other method is a single point on those of r²SCAN+rVV10. A barrier is its top over the starting state, so it leaves out the larger climb from any lower structure on the way. On a free path the rows of atoms needn't reverse in step, so its barrier depends on the cell's size. The main method is r²SCAN+rVV10. The other methods have only the saddle that is highest in the main one. Barriers have no measured values. The nearest checks against measurements follow, for r²SCAN+rVV10. The steepest slope of a uniform reversal's energy against its polarisation, in stress-free cells, against alloy films' coercive fields: 4.0 times as large on 9 values (mark 50%). This missed our marks. In clamped AlScN it's 6 times. Films switch by nuclei and moving walls. That slope's relative changes, against those of coercive fields: the changes are 39% off; 12 of 14 go the right way. This met our marks."], "members": [{"member": "n = 0 (Al48N48)", "r²SCAN+rVV10": 95.0, "r²SCAN": 91.4, "PBEsol": 92.5, "LDA": 96.0, "HSE06": 92.0}, {"member": "n = 8 (Al40Sc8N48)", "r²SCAN+rVV10": 75.7, "r²SCAN": 72.8, "PBEsol": 73.3, "LDA": 76.0, "HSE06": 72.6}, {"member": "n = 12 (Al36Sc12N48)", "r²SCAN+rVV10": 71.1, "r²SCAN": 68.8, "PBEsol": 68.0, "LDA": 70.1, "HSE06": 68.1}, {"member": "n = 16 (Al32Sc16N48)", "note": "Its own record lists a doubt. In LDA no saddle was found near the free path's top, so it has no value there.", "r²SCAN+rVV10": 62.8, "r²SCAN": 61.4, "PBEsol": 57.5, "HSE06": 60.1}, {"member": "n = 20 (Al28Sc20N48)", "note": "Its own record lists a doubt. In PBEsol and LDA no saddle was found near the free path's top, so it has no value there.", "r²SCAN+rVV10": 39.7, "r²SCAN": 49.6, "HSE06": 38.7}, {"member": "n = 24 (Al24Sc24N48)", "note": "The wurtzite phase isn't kept in PBEsol and LDA. Its own record lists a doubt. The free path's top lies at 0.10 eV a cell in PET-MAD and 0.54 in r²SCAN+rVV10, where an atom has moved 0.02 Å from the path. So the search is a poor guide here, and it wasn't tested that this saddle still joins the two states.", "r²SCAN+rVV10": 12.2, "r²SCAN": 19.6, "HSE06": 11.1}], "agreement": {"margin": 2.0, "all methods": {"on_each_member's_sign": {"agree": 6, "disagree": 0}, "on_each_pair's_order": {"agree": 15, "disagree": 0}}, "r²SCAN against r²SCAN+rVV10": {"on_each_member's_sign": {"agree": 6, "disagree": 0}, "on_each_pair's_order": {"agree": 15, "disagree": 0}, "mean_difference": 1.18, "mean_absolute_difference_as_percent_of_the_mean_size": 7.7, "mean_absolute_difference_in_changes_between_members_as_percent_of_their_mean_size": 18.7}, "HSE06 against r²SCAN+rVV10": {"on_each_member's_sign": {"agree": 6, "disagree": 0}, "on_each_pair's_order": {"agree": 15, "disagree": 0}, "mean_difference": -2.32, "mean_absolute_difference_as_percent_of_the_mean_size": 3.9, "mean_absolute_difference_in_changes_between_members_as_percent_of_their_mean_size": 3.1}, "PBEsol against r²SCAN+rVV10": {"on_each_member's_sign": {"agree": 4, "disagree": 0}, "on_each_pair's_order": {"agree": 6, "disagree": 0}, "mean_difference": -3.32, "mean_absolute_difference_as_percent_of_the_mean_size": 4.4, "mean_absolute_difference_in_changes_between_members_as_percent_of_their_mean_size": 9.2}, "LDA against r²SCAN+rVV10": {"on_each_member's_sign": {"agree": 3, "disagree": 0}, "on_each_pair's_order": {"agree": 3, "disagree": 0}, "mean_difference": 0.1, "mean_absolute_difference_as_percent_of_the_mean_size": 1.0, "mean_absolute_difference_in_changes_between_members_as_percent_of_their_mean_size": 8.4}}}, {"quantity": "the polarisation that reverses by the layered hexagonal structure, in μC/cm²", "methods_and_checks": ["DFT, from structures that the learned potential PET-MAD proposed. Each semilocal functional has its own relaxations, and any other method is a single point on those of r²SCAN+rVV10. The nearest checks against measurements follow, for r²SCAN+rVV10. The polarisation, against the remanent one of AlScN, AlBN, AlYN, AlGdN, GaScN and ZnMgO films: 7% off on 15 values (mark 10%); the changes are 37% off; 6 of 6 go the right way. This met our marks."], "members": [{"member": "n = 0 (Al48N48)", "r²SCAN+rVV10": 135.0, "r²SCAN": 134.7, "PBEsol": 133.8, "LDA": 136.0}, {"member": "n = 8 (Al40Sc8N48)", "r²SCAN+rVV10": 123.7, "r²SCAN": 123.8, "PBEsol": 122.6, "LDA": 124.2}, {"member": "n = 12 (Al36Sc12N48)", "r²SCAN+rVV10": 116.7, "r²SCAN": 117.1, "PBEsol": 115.5, "LDA": 116.5}, {"member": "n = 16 (Al32Sc16N48)", "r²SCAN+rVV10": 109.2, "r²SCAN": 110.1, "PBEsol": 107.3, "LDA": 107.4}, {"member": "n = 20 (Al28Sc20N48)", "r²SCAN+rVV10": 100.4, "r²SCAN": 102.3, "PBEsol": 96.1, "LDA": 93.1}, {"member": "n = 24 (Al24Sc24N48)", "note": "The wurtzite phase isn't kept in PBEsol and LDA.", "r²SCAN+rVV10": 76.5, "r²SCAN": 83.2}], "agreement": {"margin": 0.3, "all methods": {"on_each_member's_sign": {"agree": 6, "disagree": 0}, "on_each_pair's_order": {"agree": 15, "disagree": 0}}, "r²SCAN against r²SCAN+rVV10": {"on_each_member's_sign": {"agree": 6, "disagree": 0}, "on_each_pair's_order": {"agree": 15, "disagree": 0}, "mean_difference": 1.62, "mean_absolute_difference_as_percent_of_the_mean_size": 1.6, "mean_absolute_difference_in_changes_between_members_as_percent_of_their_mean_size": 11.1}, "PBEsol against r²SCAN+rVV10": {"on_each_member's_sign": {"agree": 5, "disagree": 0}, "on_each_pair's_order": {"agree": 10, "disagree": 0}, "mean_difference": -1.94, "mean_absolute_difference_as_percent_of_the_mean_size": 1.7, "mean_absolute_difference_in_changes_between_members_as_percent_of_their_mean_size": 8.5}, "LDA against r²SCAN+rVV10": {"on_each_member's_sign": {"agree": 5, "disagree": 0}, "on_each_pair's_order": {"agree": 10, "disagree": 0}, "mean_difference": -1.56, "mean_absolute_difference_as_percent_of_the_mean_size": 1.8, "mean_absolute_difference_in_changes_between_members_as_percent_of_their_mean_size": 22.6}}}]}